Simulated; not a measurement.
{"material": "amorphous Al₃O₃N", "defect": "Cl in place of O", "method": "These results are calculated by density functional theory, in the hybrid HSE06 unless a key names another functional. The film is modelled by 6 periodic cells, with no surface, which were chosen from 12 for a low energy and a wide gap. First the learned potential PET-MAD-S 1.6 quenched them from the melt at about 60 K/ps, with springs to keep hot anions from pairing. r²SCAN then aged each by keeping whichever of over 100 local disturbances lowered it, and r²SCAN+rVV10 relaxed it to zero stress. Plain r²SCAN then relaxed its atoms once more. Each site is a random O atom of a cell. The film only relaxes about the defect, and isn't melted or annealed with it, so an impurity that was there during growth may be bonded otherwise. Our plane-wave PAW DFT code relaxed each charge at fixed volume and spin, first in r²SCAN (500 eV) from distorted starts and from the neighbouring charges' structures, and then in HSE06 (450 eV) from the best of those, at the k-point (¼, ¼, ¼), with Γ too for the band edges. Spin–orbit coupling and zero-point motion are left out. Charged cells have Kumagai and Oba's correction, and vertical levels that of Gake et al., both in our own code, with the film's dielectric constants from perturbation theory in r²SCAN, at Γ in one to three of its cells.", "known_error": "In our tests, mostly on vacancies, H and main-group guests in oxides and nitrides, a site's thermodynamic level in HSE06 moved by 0.05 eV in VASP at the same structures (root mean square), by 0.2 in a cell four times as large, and by 0.2 with 60% more starts, which moved a mean of six sites by 0.1. Most hardly moved, and a few by 1 eV or more. Those starts moved HSE06's vertical levels by 0.4 eV, and formation energies in both HSE06 and r²SCAN by 0.2, apart from two sites in Si₃N₄. Where we compared them, HSE06's gaps of such cells lay from about 1.5 eV under measured ones (SiO₂ and AlN) to about 1 over (Nb₂O₅), so whether a level near an edge is in a real film's gap isn't settled.", "check_against_measurements": "We found no measured level of an identified defect in an amorphous nitride. In HSE06, eleven vertical levels in amorphous oxides were 0.9 eV from measured absorption, photoemission and detrapping energies (root mean square), which misses our bar of 0.6, though an absorption also has the attraction that these leave out. The error in a change was 1.2 eV, against 2.1 for predicting none. HSE06's thermodynamic levels in two silicate glasses failed against redox potentials in melts: under 80% of pairs were in order, and changes were worse than predicting none. A melt compensates each charge and these cells don't, and the errors follow the defect's charge, by about 1 eV for each unit.", "definitions": "A level is the Fermi level at which two relaxed charges are equal in energy, whatever barrier lies between them. A vertical level keeps the atoms of its first charge, and has no attraction between electron and hole. Each method's edges are its own highest filled and lowest empty levels of the same cell with nothing added. They can be tail states, and they and the film's own traps can lie on the miscoordinated atoms that a fast quench leaves. U is the level at which a charge gains an electron less that at which it loses one. It is given only at sites where every carrier is on or beside the defect, so its mean needn't be the difference of the mean levels. A carrier counts as spread if under about half of it lies in a sphere of 15 atoms' volume. So small a cell can't hold a shallow, hydrogen-like state. A state with no unpaired electron is spin-restricted. Each method has its own state of each charge, which is the lowest that it found, except that one with a spread carrier has to be 0.7 eV lower to count, and one with a carrier trapped elsewhere 0.5 eV. Charges that weren't tried can be lower, as the film itself can trap further carriers. A bond is any contact within 0.45 Å of the covalent radii's sum that no third atom bridges at over 80°. Formation energies have the Fermi level at the method's own valence edge, and exchange atoms with Cl₂ molecules and O₂ molecules. They leave out what the glass itself gained, where undoing the defect shows a gain. An atom's spin or share is that in its Voronoi cell.", "charges_tried": ["+1", "0", "−1"], "site": "2 of 6", "place_angstrom": [1.44, 9.54, 1.67], "bonds_of_the_O_that_was_there_in_r2scan": "Al at 1.76, Al at 1.80, Al at 1.82 Å", "the_host_cells_atoms_by_number_of_bonds_in_r2scan": {"Al": {"4": 33, "5": 14, "6": 1}, "N": {"4": 16}, "O": {"2": 1, "3": 46, "4": 1}}, "structure_before_relaxing_made_from_the_r2scan_host": {"lattice_angstrom": [[10.83, -0.021, -0.147], [-0.018, 10.621, 0.015], [-0.146, 0.015, 10.441]], "positions_angstrom": {"Al1": [10.69, 5.09, 6.1], "Al2": [5.33, 10.4, 3.78], "Al3": [3.83, 0.73, 1.38], "Al4": [0.95, 2.64, 6.53], "Al5": [10.08, 8.61, 6.7], "Al6": [8.13, 3.46, 7.27], "Al7": [7.91, 5.09, 4.01], "Al8": [6.47, 2.72, 2.48], "Al9": [2.58, 6.71, 5.22], "Al10": [0.28, -0.1, 8.35], "Al11": [0.52, 5.83, 0.44], "Al12": [1.4, 1.16, 0.45], "Al13": [2.4, 9.8, 6.02], "Al14": [5.52, 9.74, 6.76], "Al15": [6.26, 5.84, 8.37], "Al16": [10.57, 10.01, 4.4], "Al17": [7.61, 9.39, 5.25], "Al18": [5.13, 4.28, 5.08], "Al19": [6.81, 8.02, 2.64], "Al20": [9.78, 3.62, 1.84], "Al21": [5.9, 6.08, 0.78], "Al22": [2.0, 3.89, 9.03], "Al23": [5.61, 6.8, 5.37], "Al24": [7.56, 3.8, 10.16], "Al25": [9.07, 10.27, 0.11], "Al26": [6.55, 1.73, 5.51], "Al27": [9.34, 2.59, 4.32], "Al28": [3.84, 0.28, 8.81], "Al29": [3.45, 6.28, -0.08], "Al30": [4.07, 6.45, 3.14], "Al31": [4.03, 7.61, 7.81], "Al32": [8.48, 0.0, 2.88], "Al33": [1.47, 7.63, 7.89], "Al34": [8.14, 0.36, 7.85], "Al35": [9.42, 7.2, 4.07], "Al36": [9.36, 6.21, 8.26], "Al37": [2.45, 9.14, 3.05], "Al38": [1.61, 2.55, 3.37], "Al39": [6.6, 0.96, -0.03], "Al40": [2.16, 9.0, 0.1], "Al41": [8.26, 7.08, 0.03], "Al42": [3.68, 1.49, 5.9], "Al43": [1.11, 5.94, 3.24], "Al44": [5.14, 3.01, 8.13], "Al45": [5.31, 8.86, -0.07], "Al46": [10.78, 8.47, 1.59], "Al47": [10.2, 2.21, 9.25], "Al48": [3.98, 3.88, 2.24], "N49": [4.31, 5.56, 1.53], "N50": [4.08, 5.74, 4.91], "N51": [10.48, 0.5, 9.99], "N52": [4.77, 9.23, 8.45], "N53": [2.74, 0.24, 10.27], "N54": [6.61, 7.81, 0.82], "N55": [2.71, 8.03, 6.5], "N56": [2.49, 7.31, 3.38], "N57": [9.31, 8.7, 5.09], "N58": [7.06, 0.17, 6.4], "N59": [6.74, 4.03, 8.42], "N60": [4.36, 10.44, 5.41], "N61": [8.26, 3.55, 3.0], "N62": [5.06, 2.73, 6.18], "N63": [-0.16, 6.99, 7.38], "N64": [7.04, 9.61, 3.5], "O65": [1.22, 4.16, 7.43], "O66": [0.57, 9.86, 6.54], "O67": [10.7, 7.27, 2.91], "O68": [7.95, 6.73, 3.15], "O69": [5.43, 3.91, 3.37], "O70": [5.04, 6.16, 9.61], "O71": [2.9, 0.61, 7.28], "O72": [1.05, 7.47, 0.61], "O73": [1.55, 9.93, 4.37], "O74": [9.31, 0.78, 4.34], "O75": [8.66, 2.04, 8.21], "O76": [3.65, 3.57, 8.73], "O77": [5.44, 7.45, 3.58], "O78": [5.31, 1.39, 8.89], "O79": [1.87, 5.15, 10.28], "O80": [1.11, 5.73, 5.05], "O81": [7.54, -0.07, 9.43], "O82": [1.16, 2.73, -0.46], "O83": [10.95, 5.01, 1.82], "O84": [4.59, 2.29, 1.76], "O85": [6.26, 1.41, 3.76], "O86": [10.7, 2.56, 2.94], "O87": [9.31, 8.52, 0.47], "O88": [3.93, 10.11, 2.73], "O89": [5.23, 6.51, 7.14], "O90": [6.66, 5.3, 5.25], "O91": [7.48, 5.35, 0.52], "O92": [7.72, 6.85, 8.64], "O93": [2.14, 1.5, 2.04], "O94": [9.98, 9.72, 2.68], "O95": [10.52, 3.32, 5.43], "O96": [9.37, 5.64, 4.89], "O97": [2.41, 4.09, 3.03], "O98": [6.35, 8.34, 5.93], "O99": [9.41, 3.28, 0.08], "O100": [9.66, 6.06, 9.97], "O101": [9.35, 4.68, 7.42], "O102": [9.41, 9.77, 7.85], "O103": [2.12, 2.13, 5.17], "O104": [2.76, 6.8, 8.72], "O105": [6.78, 2.63, 0.64], "O106": [5.39, 10.5, 0.67], "O107": [8.13, 0.56, 1.3], "O108": [7.92, 2.83, 5.64], "O109": [3.71, 8.1, 0.36], "O110": [0.3, 1.59, 7.77], "O111": [1.25, 9.09, 8.89], "Cl112": [1.44, 9.54, 1.67]}}, "gap_in_hse06_ev": 4.77, "gap_in_r2scan_ev": 3.84, "levels": [{"charges": "+1/0", "above_valence_edge_in_hse06_ev": 4.78, "below_conduction_edge_in_hse06_ev": -0.01, "above_valence_edge_in_r2scan_ev": 4.03, "notes_on_hse06": ["Here it lies above the conduction edge, so charge 0 is at best metastable.", "Here a carrier lies mainly on the film's atoms beyond the defect's first neighbours at charge 0, in a trap that the film has anyway or that the defect made."]}, {"charges": "0/−1", "above_valence_edge_in_hse06_ev": 4.16, "below_conduction_edge_in_hse06_ev": 0.6, "above_valence_edge_in_r2scan_ev": 3.54, "notes_on_hse06": ["Here a carrier lies mainly on the film's atoms beyond the defect's first neighbours at charge 0 and −1, in a trap that the film has anyway or that the defect made."]}, {"charges": "+1/−1", "above_valence_edge_in_hse06_ev": 4.47, "below_conduction_edge_in_hse06_ev": 0.29, "above_valence_edge_in_r2scan_ev": 3.78, "notes_on_hse06": ["Here a carrier lies mainly on the film's atoms beyond the defect's first neighbours at charge −1, in a trap that the film has anyway or that the defect made."]}], "states_in_hse06": [{"charge": "+1", "unpaired_electrons": 0, "lowest_of_the_charges_tried_at_fermi_levels": "below 4.47 eV", "formation_energy_in_hse06_ev": 2.53, "formation_energy_in_r2scan_ev": 3.34, "correction_included_in_hse06_ev": 0.32, "bonds_of_the_added_Cl": "Al at 2.21, Al at 2.23, Al at 2.26, Al at 2.54 Å", "unpaired_electrons_tried_in_either_method": [0], "starts": {"HSE06": 1, "r²SCAN": 8}, "largest_force_ev_per_angstrom": 0.047, "relaxed_positions_of_atoms_that_moved_over_0.15_angstrom": {"Al12": [1.47, 1.34, 0.29], "Al37": [2.64, 9.08, 3.33], "Al46": [10.56, 8.28, 1.66], "O82": [1.14, 2.84, -0.59], "O93": [2.21, 1.72, 1.9], "O94": [9.84, 9.49, 2.83], "Cl112": [1.24, 9.91, 1.81]}}, {"charge": "0", "unpaired_electrons": 1, "carriers": "some trapped elsewhere in the film", "formation_energy_in_hse06_ev": 7.31, "formation_energy_in_r2scan_ev": 7.37, "bonds_of_the_added_Cl": "Al at 2.21, Al at 2.25, Al at 2.26, Al at 2.55 Å", "atoms_with_most_spin": [{"atom": "Al42", "spin": 0.25, "from_the_added_atom_angstrom": 5.0, "bonds": "O at 1.85, N at 1.92, N at 1.94, O at 1.95 Å"}], "other_minima": [{"uncorrected_energy_over_this_in_hse06_ev": 0.3, "unpaired_electrons": 1}], "unpaired_electrons_tried_in_either_method": [1], "starts": {"HSE06": 3, "r²SCAN": 17}, "largest_force_ev_per_angstrom": 0.028, "relaxed_positions_of_atoms_that_moved_over_0.15_angstrom": {"Al12": [1.48, 1.33, 0.28], "Al37": [2.68, 9.07, 3.35], "Al42": [3.68, 1.52, 5.65], "Al46": [10.57, 8.29, 1.67], "O67": [10.7, 7.13, 2.98], "O82": [1.15, 2.83, -0.6], "O93": [2.24, 1.75, 1.85], "O94": [9.85, 9.49, 2.85], "Cl112": [1.26, 9.92, 1.82]}}, {"charge": "−1", "unpaired_electrons": 0, "carriers": "some trapped elsewhere in the film", "lowest_of_the_charges_tried_at_fermi_levels": "above 4.47 eV", "formation_energy_in_hse06_ev": 11.47, "formation_energy_in_r2scan_ev": 10.91, "correction_included_in_hse06_ev": 0.13, "bonds_of_the_added_Cl": "Al at 2.17, Al at 2.21, Al at 2.54, Al at 2.65 Å", "shortest_new_or_shortened_unbridged_contacts_between_the_films_cations": ["Al2–Al26 at 2.66 Å", "Al2–Al42 at 2.72 Å"], "trapped_pairs": [{"what": "a pair of electrons", "mainly_on": [{"atom": "Al42", "share": 0.21, "from_the_added_atom_angstrom": 5.1, "bonds": "O at 1.85, O at 1.87, N at 1.90, Al at 2.72 Å"}, {"atom": "N60", "share": 0.19, "from_the_added_atom_angstrom": 4.4, "bonds": "Al at 1.92, Al at 1.93, Al at 1.97, Al at 1.98 Å"}, {"atom": "Al2", "share": 0.17, "from_the_added_atom_angstrom": 4.4, "bonds": "O at 1.79, N at 1.92, N at 1.98, Al at 2.66, Al at 2.72 Å"}]}], "other_minima": [{"uncorrected_energy_over_this_in_hse06_ev": 1.13, "unpaired_electrons": 2}], "unpaired_electrons_tried_in_either_method": [0, 2], "starts": {"HSE06": 2, "r²SCAN": 22}, "largest_force_ev_per_angstrom": 0.028, "relaxed_positions_of_atoms_that_moved_over_0.15_angstrom": {"Al2": [5.16, 10.45, 4.0], "Al8": [6.57, 2.83, 2.44], "Al9": [2.59, 6.6, 5.37], "Al11": [0.39, 5.62, 0.53], "Al12": [1.45, 1.33, 0.31], "Al13": [2.43, 9.58, 6.19], "Al14": [5.4, 9.4, 6.66], "Al16": [10.47, 9.98, 4.18], "Al21": [5.73, 6.2, 0.68], "Al28": [4.04, 0.35, 8.69], "Al29": [2.89, 6.52, 0.38], "Al31": [4.01, 7.38, 8.1], "Al32": [8.16, 0.18, 2.96], "Al33": [1.38, 7.62, 8.06], "Al37": [2.91, 9.07, 3.71], "Al40": [2.47, 9.29, -0.09], "Al42": [3.82, 1.54, 5.6], "Al46": [10.61, 8.26, 1.62], "N53": [2.83, 0.44, 10.13], "N55": [2.63, 7.78, 6.76], "N58": [6.87, 0.08, 6.38], "N60": [4.14, 9.37, 5.21], "N64": [6.9, 9.6, 3.6], "O66": [0.74, 9.68, 6.89], "O70": [5.09, 6.47, 9.47], "O71": [3.24, 0.53, 7.05], "O72": [1.15, 7.15, 0.97], "O73": [1.45, 9.84, 4.53], "O77": [5.5, 7.27, 3.56], "O79": [1.74, 5.04, 10.35], "O82": [1.1, 2.79, -0.61], "O83": [10.87, 4.95, 1.96], "O85": [6.83, 1.47, 3.56], "O91": [7.33, 5.41, 0.49], "O93": [2.19, 1.68, 1.9], "O94": [9.74, 9.64, 2.58], "O98": [6.57, 8.15, 6.0], "O104": [2.61, 6.87, 9.07], "O109": [3.73, 8.24, 0.49], "O111": [1.09, 9.02, 9.18], "Cl112": [1.39, 9.74, 1.78]}}]}